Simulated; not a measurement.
{"material": "HfGe on 4H-SiC(0001)", "family": "contacts to silicon carbide", "design": {"semiconductor": "4H-SiC", "face": "(0001)", "contact": "HfGe"}, "name": "HfGe on 4H-SiC(0001)", "semiconductor": "4H-SiC", "semiconductor_face": "(0001)", "contact": "HfGe", "contact_structure": "FeB type", "contact_space_group": "Pnma", "spin": "none, so any magnetic order is left out", "terminating_element": null, "segregated_element": null, "method": "Periodic cells of alternating semiconductor and contact, each with two interfaces and its own orientation of the contact, which takes the strain. The learned potential PET-MAD chose each cell's endings and arrangement. Our DFT code then relaxed all but the semiconductor's middle in r²SCAN (PAW, 480 eV). A barrier joins r²SCAN's Fermi level to the bulk's HSE06 band edges through the electrostatic potential in that middle, with spin–orbit coupling in the valence edge. It is the named face's, and the interface energy is the mean of that face's and the opposite one's. The interface energy is against the bulk semiconductor and the strained contact, whose strain energy is the learned potential's, at the chemical potentials given, which are in the middle of any range that is left free, and against the pure element for any added atoms. That with no reservoir has each cell at the potentials that favour it least, of those that the two crystals allow. A relaxation has settled once its forces are under 0.12 eV/Å and the next step promises under 0.03 eV, or once they are under 0.35 eV/Å and two steps have gained under 0.03 eV.", "check_against_measurements": {"summary": "This method failed its comparison with measurements on such contacts. Against 8 published barriers of cleanly laid or reacted contacts on bare 6H-SiC, it was 0.39 eV off (root mean square), and 0.18 eV too high on average. Seven more, on oxygen-covered 3C-SiC, were 0.71 eV too low. Over all 15, the difference between two contacts was 0.51 eV off, which is worse than the 0.41 eV of predicting none, and had the right sign in only 12 of 23 pairs that differ by 0.2 eV or more. Most compounds, and interface energies, are unchecked. The calculated gaps are 0.11 to 0.14 eV under the measured ones in Hara's thesis (Kyoto University). So these values are this method's, and aren't known to be a real contact's.", "properties": {}}, "notes": ["on this polar face the barrier is rough, as the potential's slope in the semiconductor's middle is followed in a straight line to the face", "every interface is clean and at 0 K; the search lets the outer 3 to 4 Å of each crystal mix, which for a reactive metal can take up most or all of the contact, as that may be only 11 Å thick", "the search is short and can miss the lowest arrangement, and the barriers have no image lowering or band bending", "the k-mesh is shifted to leave out the zone's centre, so states at a band's very edge aren't sampled; a negative barrier means that the Fermi level lies in the band, and its size is rough", "VASP supplied the band edges' small steps from the k-mesh to the true extrema, and the spin–orbit shift", "the search could add or remove outer atoms, so the element that meets the contact needn't be the one that usually ends this face"], "electron_barrier_eV": 1.11, "hole_barrier_eV": 2.02, "hse06_band_gap_eV": 3.14, "interface_energy_J_per_m2": 1.9, "interface_energy_with_no_reservoir_J_per_m2": 2.41, "values_are": "means over the cells", "cells_without_a_result": 0, "barrier_standard_error_eV": 0.19, "barrier_standard_error_is": "from the 0.27 eV by which such a contact's cells usually scatter", "chemical_potentials_against_the_elements_eV": {"Si": -0.36, "C": -0.36, "Hf": -0.69, "Ge": -0.69}, "cells": [{"contact_face": "(100)", "contact_strains_percent": [4.9, -0.1], "area_angstrom2": 65.5, "formula": "C72Ge24Hf31Si72", "electron_barrier_eV": 0.99, "hole_barrier_eV": 2.14, "interface_energy_J_per_m2": 1.82, "rough_electron_barrier_at_the_opposite_face_eV": 0.89, "k_mesh": [6, 2, 1], "largest_force_eV_per_angstrom": 0.115, "relaxation_settled": true, "thickest_mixed_layer_angstrom": 0.0, "contact_atoms": 55, "contact_atoms_over_3.6_angstrom_from_the_semiconductors": 39, "structure_from_the_learned_potential": {"lattice_angstrom": [[0.0, 5.327, 0.0], [-12.303, 0.0, 0.0], [-1.005, 1.805, 38.624]], "species": ["Ge", "Ge", "Ge", "Ge", "Ge", "Ge", "Hf", "Hf", "Hf", "Hf", "Hf", "Hf", "C", "C", "C", "C", "C", "C", "C", "C", "Si", "Si", "Si", "Si", "Si", "Si", "Si", "Si", "C", "C", "C", "C", "C", "C", "C", "C", "Si", "Si", "Si", "Si", "Si", "Si", "Si", "Si", "C", "C", "C", "C", "C", "C", "C", "C", "Si", "Si", "Si", "Si", "Si", "Si", "Si", "Si", "C", "C", "C", "C", "C", "C", "C", "C", "Si", "Si", "Si", "Si", "Si", "Si", "Si", "Si", "C", "C", "C", "C", "C", "C", "C", "C", "Si", "Si", "Si", "Si", "Si", "Si", "Si", "Si", "C", "C", "C", "C", "C", "C", "C", "C", "Si", "Si", "Si", "Si", "Si", "Si", "Si", "Si", "C", "C", "C", "C", "C", "C", "C", "C", "Si", "Si", "Si", "Si", "Si", "Si", "Si", "Si", "C", "C", "C", "C", "C", "C", "C", "C", "Si", "Si", "Si", "Si", "Si", "Si", "Si", "Si", "C", "C", "C", "C", "C", "C", "C", "C", "Si", "Si", "Si", "Si", "Si", "Si", "Si", "Si", "Hf", "Hf", "Hf", "Hf", "Hf", "Ge", "Hf", "Hf", "Ge", "Ge", "Ge", "Ge", "Ge", "Hf", "Hf", "Hf", "Hf", "Hf", "Hf", "Ge", "Ge", "Ge", "Ge", "Ge", "Ge", "Hf", "Hf", "Hf", "Hf", "Hf", "Hf", "Ge", "Ge", "Ge", "Ge", "Ge", "Ge", "Hf", "Hf", "Hf", "Hf", "Hf", "Hf"], "cartesian_positions_angstrom": [[-10.379, 4.618, -14.253], [-1.921, 4.615, -14.239], [0.002, 1.216, -13.894], [-6.152, 4.321, -13.691], [-8.336, 1.113, -13.567], [-3.975, 1.095, -13.542], [0.004, 3.574, -12.424], [-3.68, 3.666, -12.382], [-8.614, 3.681, -12.396], [-6.165, 1.408, -12.086], [-10.584, 0.88, -11.98], [-1.714, 0.879, -11.974], [-12.304, 5.269, -10.498], [-10.756, 2.639, -10.496], [-1.557, 2.64, -10.495], [-7.625, 2.72, -10.433], [-4.683, 2.72, -10.43], [-9.224, 5.268, -10.426], [-3.081, 5.265, -10.425], [-6.153, 0.144, -10.266], [-9.138, 1.782, -9.802], [-3.17, 1.778, -9.801], [-12.305, 1.756, -9.801], [-10.753, 4.371, -9.78], [-1.554, 4.37, -9.777], [-7.643, 4.501, -9.755], [-4.664, 4.501, -9.754], [-6.153, 1.884, -9.576], [-9.227, 1.77, -7.91], [-12.305, 1.753, -7.918], [-3.078, 1.769, -7.91], [-10.775, 4.416, -7.897], [-1.529, 4.416, -7.895], [-7.693, 4.447, -7.86], [-4.612, 4.448, -7.859], [-6.153, 1.814, -7.756], [-10.763, 0.871, -7.271], [-1.541, 0.87, -7.27], [-9.227, 3.546, -7.249], [-3.077, 3.546, -7.248], [-12.303, 3.531, -7.251], [-7.702, 0.889, -7.213], [-4.603, 0.89, -7.213], [-6.152, 3.593, -7.186], [-12.303, 3.541, -5.364], [-1.538, 0.882, -5.374], [-9.229, 3.548, -5.358], [-10.765, 0.883, -5.374], [-6.151, 3.568, -5.318], [-7.698, 0.891, -5.336], [-3.074, 3.547, -5.358], [-4.606, 0.892, -5.336], [-10.767, 4.435, -4.728], [-12.303, 1.768, -4.73], [-7.696, 4.442, -4.711], [-9.235, 1.776, -4.72], [-4.607, 4.443, -4.711], [-6.152, 1.78, -4.715], [-1.536, 4.435, -4.728], [-3.068, 1.775, -4.72], [-10.765, 4.44, -2.836], [-12.303, 1.776, -2.836], [-7.69, 4.44, -2.836], [-9.227, 1.776, -2.836], [-4.614, 4.44, -2.836], [-6.152, 1.776, -2.836], [-1.538, 4.44, -2.836], [-3.076, 1.776, -2.836], [-9.227, 5.327, -2.205], [-10.765, 2.664, -2.205], [-6.152, 5.327, -2.205], [-7.69, 2.664, -2.205], [-3.076, 5.327, -2.205], [-4.614, 2.664, -2.205], [0.0, 0.0, -2.205], [-1.538, 2.664, -2.205], [-9.227, 5.327, -0.312], [-10.765, 2.664, -0.312], [-6.152, 5.327, -0.312], [-7.69, 2.664, -0.312], [-3.076, 5.327, -0.312], [-4.614, 2.664, -0.312], [0.0, 0.0, -0.312], [-1.538, 2.664, -0.312], [-10.765, 4.44, 0.312], [-12.303, 1.776, 0.312], [-7.69, 4.44, 0.312], [-9.227, 1.776, 0.312], [-4.614, 4.44, 0.312], [-6.152, 1.776, 0.312], [-1.538, 4.44, 0.312], [-3.076, 1.776, 0.312], [-10.765, 4.44, 2.199], [-12.303, 1.776, 2.199], [-7.69, 4.44, 2.199], [-9.227, 1.776, 2.199], [-4.614, 4.44, 2.199], [-6.152, 1.776, 2.199], [-1.538, 4.44, 2.199], [-3.076, 1.776, 2.199], [-12.303, 3.552, 2.83], [-1.538, 0.888, 2.83], [-9.227, 3.552, 2.83], [-10.765, 0.888, 2.83], [-6.152, 3.552, 2.83], [-7.69, 0.888, 2.83], [-3.076, 3.552, 2.83], [-4.614, 0.888, 2.83], [-12.294, 3.552, 4.732], [-1.534, 0.891, 4.724], [-9.227, 3.55, 4.743], [-10.762, 0.886, 4.734], [-6.16, 3.551, 4.732], [-7.692, 0.886, 4.734], [-3.075, 3.561, 4.722], [-4.617, 0.891, 4.724], [-10.759, 4.444, 5.364], [-12.298, 1.774, 5.347], [-7.694, 4.444, 5.365], [-9.227, 1.77, 5.36], [-4.623, 4.441, 5.334], [-6.155, 1.774, 5.348], [-1.528, 4.441, 5.334], [-3.075, 1.784, 5.324], [-3.074, 1.787, 7.208], [-1.522, 4.44, 7.224], [-4.628, 4.439, 7.225], [-12.295, 1.773, 7.248], [-6.156, 1.774, 7.249], [-9.227, 1.77, 7.265], [-7.696, 4.448, 7.278], [-10.755, 4.45, 7.278], [-3.075, 5.329, 7.789], [-1.534, 2.662, 7.84], [-4.614, 2.661, 7.841], [-10.758, 2.668, 7.871], [-7.695, 2.666, 7.873], [-12.3, 5.331, 7.89], [-6.152, 5.331, 7.891], [-9.225, 0.01, 7.94], [-3.076, 5.321, 9.645], [-1.539, 2.646, 9.744], [-4.616, 2.644, 9.746], [-10.756, 2.671, 9.764], [-7.702, 2.67, 9.765], [-0.005, 5.333, 9.821], [-6.148, 5.331, 9.822], [-9.229, 0.018, 9.899], [-1.598, 4.43, 10.306], [-4.552, 4.427, 10.308], [-3.076, 1.728, 10.302], [-12.285, 1.812, 10.394], [-6.172, 1.81, 10.395], [-10.79, 4.401, 10.459], [-7.666, 4.401, 10.459], [-9.229, 1.852, 10.498], [-0.289, 5.335, 12.398], [-5.857, 5.332, 12.399], [-1.625, 2.68, 12.445], [-4.519, 2.675, 12.447], [-9.225, 0.03, 12.499], [-3.071, 0.359, 12.9], [-10.922, 2.686, 13.008], [-7.519, 2.687, 13.005], [-11.067, 0.207, 14.461], [-7.38, 0.212, 14.46], [-0.927, 3.869, 14.788], [-5.212, 3.869, 14.787], [-9.219, 3.794, 14.915], [-5.156, 1.27, 15.596], [-9.224, 1.346, 15.939], [-0.966, 1.276, 15.613], [-3.071, 3.852, 16.596], [-7.19, 3.913, 16.796], [-11.242, 3.913, 16.801], [-3.071, 1.07, 17.362], [-7.07, 1.182, 17.619], [-11.353, 1.178, 17.646], [-5.074, 2.8, 18.21], [-9.209, 2.857, 18.368], [-1.065, 2.819, 18.205], [-5.081, 0.032, 19.103], [-9.176, 0.109, 19.156], [-1.085, 0.058, 19.104], [-3.074, 2.702, 20.074], [-7.113, 2.696, 20.144], [-11.304, 2.743, 20.124], [-3.132, 0.18, 20.992], [-7.13, 0.152, 21.044], [-11.219, 0.188, 20.978], [-5.107, 3.79, 21.628], [-9.173, 3.816, 21.628], [-1.044, 3.882, 21.575], [-5.173, 1.245, 22.684], [-9.132, 1.256, 22.671], [-1.015, 1.279, 22.426], [-3.103, 3.931, 23.428], [-7.138, 3.856, 23.494], [-11.224, 3.939, 23.404]]}, "structure_relaxed_in_r2scan": {"lattice_angstrom": [[0.0, 5.327, 0.0], [-12.303, 0.0, 0.0], [-1.006, 1.691, 38.656]], "species": ["Ge", "Ge", "Ge", "Ge", "Ge", "Ge", "Hf", "Hf", "Hf", "Hf", "Hf", "Hf", "C", "C", "C", "C", "C", "C", "C", "C", "Si", "Si", "Si", "Si", "Si", "Si", "Si", "Si", "C", "C", "C", "C", "C", "C", "C", "C", "Si", "Si", "Si", "Si", "Si", "Si", "Si", "Si", "C", "C", "C", "C", "C", "C", "C", "C", "Si", "Si", "Si", "Si", "Si", "Si", "Si", "Si", "C", "C", "C", "C", "C", "C", "C", "C", "Si", "Si", "Si", "Si", "Si", "Si", "Si", "Si", "C", "C", "C", "C", "C", "C", "C", "C", "Si", "Si", "Si", "Si", "Si", "Si", "Si", "Si", "C", "C", "C", "C", "C", "C", "C", "C", "Si", "Si", "Si", "Si", "Si", "Si", "Si", "Si", "C", "C", "C", "C", "C", "C", "C", "C", "Si", "Si", "Si", "Si", "Si", "Si", "Si", "Si", "C", "C", "C", "C", "C", "C", "C", "C", "Si", "Si", "Si", "Si", "Si", "Si", "Si", "Si", "C", "C", "C", "C", "C", "C", "C", "C", "Si", "Si", "Si", "Si", "Si", "Si", "Si", "Si", "Hf", "Hf", "Hf", "Hf", "Hf", "Ge", "Hf", "Hf", "Ge", "Ge", "Ge", "Ge", "Ge", "Hf", "Hf", "Hf", "Hf", "Hf", "Hf", "Ge", "Ge", "Ge", "Ge", "Ge", "Ge", "Hf", "Hf", "Hf", "Hf", "Hf", "Hf", "Ge", "Ge", "Ge", "Ge", "Ge", "Ge", "Hf", "Hf", "Hf", "Hf", "Hf", "Hf"], "cartesian_positions_angstrom": [[-10.327, 4.621, -14.259], [-1.99, 4.614, -14.239], [-0.003, 1.179, -13.887], [-6.157, 4.632, -14.057], [-8.312, 1.283, -13.617], [-3.996, 1.284, -13.606], [0.005, 3.623, -12.439], [-3.986, 3.914, -12.486], [-8.339, 3.905, -12.487], [-6.156, 1.534, -12.111], [-10.549, 0.932, -11.987], [-1.752, 0.929, -11.981], [-12.303, 5.304, -10.491], [-10.77, 2.648, -10.46], [-1.534, 2.647, -10.461], [-7.631, 2.732, -10.438], [-4.673, 2.731, -10.436], [-9.208, 5.295, -10.421], [-3.096, 5.294, -10.42], [-6.15, 0.124, -10.299], [-9.139, 1.809, -9.803], [-3.164, 1.809, -9.801], [-12.303, 1.772, -9.79], [-10.744, 4.392, -9.799], [-1.559, 4.39, -9.799], [-7.639, 4.5, -9.752], [-4.663, 4.499, -9.749], [-6.152, 1.873, -9.614], [-9.225, 1.777, -7.899], [-12.303, 1.758, -7.897], [-3.079, 1.778, -7.898], [-10.773, 4.425, -7.9], [-1.531, 4.427, -7.9], [-7.69, 4.452, -7.854], [-4.613, 4.453, -7.852], [-6.152, 1.812, -7.78], [-10.762, 0.877, -7.27], [-1.541, 0.878, -7.27], [-9.228, 3.553, -7.252], [-3.075, 3.554, -7.251], [-12.304, 3.542, -7.26], [-7.699, 0.894, -7.222], [-4.605, 0.895, -7.221], [-6.152, 3.589, -7.198], [-12.304, 3.546, -5.36], [-1.538, 0.884, -5.365], [-9.231, 3.551, -5.353], [-10.765, 0.884, -5.366], [-6.151, 3.569, -5.32], [-7.696, 0.894, -5.336], [-3.074, 3.551, -5.353], [-4.608, 0.896, -5.335], [-10.768, 4.438, -4.73], [-12.303, 1.772, -4.734], [-7.696, 4.445, -4.717], [-9.235, 1.778, -4.724], [-4.607, 4.447, -4.716], [-6.152, 1.784, -4.719], [-1.537, 4.438, -4.73], [-3.069, 1.778, -4.724], [-10.765, 4.44, -2.836], [-12.303, 1.776, -2.836], [-7.69, 4.44, -2.836], [-9.227, 1.776, -2.836], [-4.614, 4.44, -2.836], [-6.152, 1.776, -2.836], [-1.538, 4.44, -2.836], [-3.076, 1.776, -2.836], [-9.227, 5.327, -2.205], [-10.765, 2.664, -2.205], [-6.152, 5.327, -2.205], [-7.69, 2.664, -2.205], [-3.076, 5.327, -2.205], [-4.614, 2.664, -2.205], [0.0, 0.0, -2.205], [-1.538, 2.664, -2.205], [-9.227, 5.327, -0.312], [-10.765, 2.664, -0.312], [-6.152, 5.327, -0.312], [-7.69, 2.664, -0.312], [-3.076, 5.327, -0.312], [-4.614, 2.664, -0.312], [0.0, 0.0, -0.312], [-1.538, 2.664, -0.312], [-10.765, 4.44, 0.312], [-12.303, 1.776, 0.312], [-7.69, 4.44, 0.312], [-9.227, 1.776, 0.312], [-4.614, 4.44, 0.312], [-6.152, 1.776, 0.312], [-1.538, 4.44, 0.312], [-3.076, 1.776, 0.312], [-10.765, 4.44, 2.199], [-12.303, 1.776, 2.199], [-7.69, 4.44, 2.199], [-9.227, 1.776, 2.199], [-4.614, 4.44, 2.199], [-6.152, 1.776, 2.199], [-1.538, 4.44, 2.199], [-3.076, 1.776, 2.199], [-12.303, 3.552, 2.83], [-1.538, 0.888, 2.83], [-9.227, 3.552, 2.83], [-10.765, 0.888, 2.83], [-6.152, 3.552, 2.83], [-7.69, 0.888, 2.83], [-3.076, 3.552, 2.83], [-4.614, 0.888, 2.83], [-12.294, 3.552, 4.726], [-1.534, 0.892, 4.718], [-9.227, 3.547, 4.738], [-10.763, 0.885, 4.727], [-6.161, 3.552, 4.726], [-7.692, 0.885, 4.727], [-3.076, 3.56, 4.716], [-4.617, 0.892, 4.718], [-10.759, 4.443, 5.366], [-12.298, 1.775, 5.348], [-7.696, 4.443, 5.366], [-9.227, 1.767, 5.362], [-4.623, 4.441, 5.336], [-6.156, 1.775, 5.348], [-1.528, 4.441, 5.336], [-3.076, 1.784, 5.327], [-3.076, 1.783, 7.203], [-1.523, 4.438, 7.216], [-4.627, 4.438, 7.216], [-12.296, 1.776, 7.239], [-6.158, 1.775, 7.239], [-9.226, 1.766, 7.259], [-7.696, 4.449, 7.268], [-10.76, 4.448, 7.269], [-3.075, 5.327, 7.793], [-1.537, 2.659, 7.842], [-4.615, 2.658, 7.843], [-10.757, 2.667, 7.874], [-7.696, 2.668, 7.874], [-12.302, 5.335, 7.887], [-6.152, 5.333, 7.887], [-9.228, 0.006, 7.941], [-3.076, 5.316, 9.64], [-1.54, 2.644, 9.729], [-4.61, 2.643, 9.731], [-10.754, 2.671, 9.751], [-7.701, 2.671, 9.75], [-0.012, 5.334, 9.797], [-6.14, 5.334, 9.796], [-9.228, 0.014, 9.887], [-1.601, 4.424, 10.303], [-4.551, 4.424, 10.302], [-3.074, 1.708, 10.358], [-12.281, 1.82, 10.414], [-6.174, 1.82, 10.413], [-10.796, 4.401, 10.454], [-7.66, 4.402, 10.454], [-9.227, 1.86, 10.509], [-0.28, 5.333, 12.342], [-5.872, 5.333, 12.339], [-1.636, 2.691, 12.434], [-4.518, 2.69, 12.427], [-9.226, 0.035, 12.462], [-3.077, 0.21, 13.021], [-10.94, 2.668, 13.049], [-7.516, 2.668, 13.034], [-11.076, 0.163, 14.401], [-7.377, 0.173, 14.399], [-0.862, 3.853, 14.746], [-5.279, 3.859, 14.738], [-9.221, 3.759, 14.914], [-5.2, 1.258, 15.58], [-9.226, 1.273, 15.918], [-0.95, 1.255, 15.579], [-3.072, 3.874, 16.449], [-7.22, 3.902, 16.781], [-11.219, 3.887, 16.78], [-3.078, 1.086, 17.331], [-7.113, 1.173, 17.618], [-11.332, 1.152, 17.623], [-5.068, 2.822, 18.149], [-9.212, 2.819, 18.336], [-1.073, 2.815, 18.152], [-5.094, 0.061, 19.08], [-9.194, 0.078, 19.159], [-1.078, 0.056, 19.073], [-3.078, 2.699, 20.013], [-7.116, 2.754, 20.094], [-11.302, 2.729, 20.078], [-3.108, 0.16, 20.946], [-7.139, 0.195, 21.015], [-11.255, 0.167, 20.957], [-5.1, 3.809, 21.59], [-9.201, 3.797, 21.603], [-1.038, 3.793, 21.541], [-5.133, 1.247, 22.625], [-9.178, 1.237, 22.627], [-1.029, 1.193, 22.451], [-3.072, 3.836, 23.396], [-7.15, 3.836, 23.45], [-11.258, 3.834, 23.388]]}}, {"contact_face": "(001)", "contact_strains_percent": [4.0, 1.2], "area_angstrom2": 57.4, "formula": "C63Ge22Hf26Si62", "electron_barrier_eV": 1.24, "hole_barrier_eV": 1.9, "interface_energy_J_per_m2": 1.98, "rough_electron_barrier_at_the_opposite_face_eV": 1.0, "k_mesh": [4, 4, 1], "largest_force_eV_per_angstrom": 0.103, "relaxation_settled": true, "thickest_mixed_layer_angstrom": 0.0, "contact_atoms": 48, "contact_atoms_over_3.6_angstrom_from_the_semiconductors": 32, "structure_from_the_learned_potential": {"lattice_angstrom": [[-1.538, 7.991, 0.0], [-6.152, -5.327, 0.0], [1.026, 0.373, 38.464]], "species": ["Hf", "Hf", "Ge", "Ge", "Ge", "Ge", "Hf", "Ge", "Hf", "Hf", "Hf", "Hf", "C", "C", "C", "C", "C", "C", "C", "Si", "Si", "Si", "Si", "Si", "Si", "Si", "C", "C", "C", "C", "C", "C", "C", "Si", "Si", "Si", "Si", "Si", "Si", "Si", "C", "C", "C", "C", "C", "C", "C", "Si", "Si", "Si", "Si", "Si", "Si", "Si", "C", "C", "C", "C", "C", "C", "C", "Si", "Si", "Si", "Si", "Si", "Si", "Si", "C", "C", "C", "C", "C", "C", "C", "Si", "Si", "Si", "Si", "Si", "Si", "Si", "C", "C", "C", "C", "C", "C", "C", "Si", "Si", "Si", "Si", "Si", "Si", "Si", "C", "C", "C", "C", "C", "C", "C", "Si", "Si", "Si", "Si", "Si", "Si", "Si", "C", "C", "C", "C", "C", "C", "C", "Si", "Si", "Si", "Si", "Si", "Si", "Si", "C", "C", "C", "C", "C", "C", "C", "Si", "Si", "Si", "Si", "Si", "Si", "Hf", "Hf", "Ge", "Hf", "Ge", "Hf", "Ge", "Hf", "Ge", "Ge", "Hf", "Hf", "Ge", "Ge", "Hf", "Hf", "Hf", "Hf", "Ge", "Ge", "Ge", "Ge", "Hf", "Hf", "Hf", "Hf", "Ge", "Ge", "Ge", "Ge", "Hf", "Hf", "Hf", "Hf", "Ge", "Ge"], "cartesian_positions_angstrom": [[-5.518, -3.598, -14.867], [-6.229, 0.61, -14.872], [-0.816, -0.592, -14.996], [-1.521, 3.538, -14.736], [-3.594, -2.315, -13.262], [-1.703, 1.59, -13.152], [-4.153, 0.778, -12.327], [-6.879, 0.478, -12.286], [-1.499, -0.959, -12.348], [-3.038, 3.836, -12.204], [-6.234, 3.295, -12.078], [-6.078, -1.96, -12.126], [-4.585, 2.638, -10.527], [-3.011, -0.019, -10.451], [-4.695, -2.761, -10.408], [-1.522, 2.775, -10.392], [-6.1, -0.022, -10.393], [-1.553, 7.962, -10.38], [-3.08, 5.35, -10.39], [-3.018, 1.787, -9.824], [-4.636, 4.455, -9.809], [-4.538, -0.958, -9.813], [-6.133, 1.75, -9.746], [-6.226, -3.576, -9.728], [-1.54, 4.485, -9.699], [-1.527, -0.896, -9.683], [-3.075, 1.776, -7.914], [-4.62, 4.425, -7.905], [-4.609, -0.903, -7.911], [-6.139, 1.776, -7.876], [-6.173, -3.557, -7.85], [-1.535, 4.459, -7.837], [-1.54, -0.89, -7.83], [-4.601, 0.878, -7.26], [-3.081, 3.547, -7.25], [-6.155, 3.553, -7.243], [-6.149, -1.777, -7.238], [-3.081, -1.792, -7.241], [-1.551, 0.892, -7.222], [-1.53, 6.222, -7.211], [-1.545, 0.889, -5.341], [-3.078, 3.549, -5.359], [-6.148, -1.775, -5.352], [-1.534, 6.22, -5.337], [-3.078, -1.782, -5.354], [-4.609, 0.883, -5.366], [-6.151, 3.55, -5.355], [-6.152, -3.552, -4.722], [-1.537, 4.438, -4.722], [-4.613, -0.889, -4.722], [-6.146, 1.775, -4.721], [-1.54, -0.889, -4.718], [-3.08, 1.776, -4.72], [-4.615, 4.436, -4.721], [-6.152, -3.552, -2.836], [-1.538, 4.44, -2.836], [-4.614, -0.888, -2.836], [-6.152, 1.776, -2.836], [-1.538, -0.888, -2.836], [-3.076, 1.776, -2.836], [-4.614, 4.44, -2.836], [-4.614, -2.664, -2.205], [-6.152, 0.0, -2.205], [-3.076, 0.0, -2.205], [-4.614, 2.664, -2.205], [0.0, 0.0, -2.205], [-1.538, 2.664, -2.205], [-3.076, 5.327, -2.205], [-4.614, -2.664, -0.312], [-6.152, 0.0, -0.312], [-3.076, 0.0, -0.312], [-4.614, 2.664, -0.312], [0.0, 0.0, -0.312], [-1.538, 2.664, -0.312], [-3.076, 5.327, -0.312], [-6.152, -3.552, 0.312], [-1.538, 4.44, 0.312], [-4.614, -0.888, 0.312], [-6.152, 1.776, 0.312], [-1.538, -0.888, 0.312], [-3.076, 1.776, 0.312], [-4.614, 4.44, 0.312], [-6.152, -3.552, 2.199], [-1.538, 4.44, 2.199], [-4.614, -0.888, 2.199], [-6.152, 1.776, 2.199], [-1.538, -0.888, 2.199], [-3.076, 1.776, 2.199], [-4.614, 4.44, 2.199], [-1.538, 0.888, 2.83], [-3.076, 3.552, 2.83], [-6.152, -1.776, 2.83], [-1.538, 6.215, 2.83], [-3.076, -1.776, 2.83], [-4.614, 0.888, 2.83], [-6.152, 3.552, 2.83], [-1.534, 0.891, 4.732], [-3.08, 3.556, 4.724], [-6.152, -1.778, 4.73], [-1.537, 6.217, 4.727], [-3.07, -1.772, 4.731], [-4.616, 0.889, 4.726], [-6.15, 3.555, 4.73], [-6.146, -3.554, 5.357], [-1.542, 4.44, 5.342], [-4.613, -0.89, 5.342], [-6.154, 1.78, 5.346], [-1.53, -0.884, 5.357], [-3.077, 1.78, 5.339], [-4.615, 4.446, 5.353], [-3.076, 1.786, 7.218], [-4.612, -0.889, 7.228], [-1.546, 4.433, 7.236], [-6.152, 1.778, 7.241], [-4.618, 4.446, 7.257], [-6.14, -3.557, 7.264], [-1.525, -0.879, 7.265], [-6.151, -0.003, 7.83], [-3.084, 0.022, 7.858], [-3.077, 5.326, 7.867], [-1.54, 2.65, 7.869], [-4.609, 2.657, 7.872], [-4.616, -2.648, 7.889], [-7.67, 2.665, 7.906], [-3.1, -0.004, 9.701], [-6.158, -0.007, 9.713], [-1.47, 2.672, 9.725], [-4.683, 2.676, 9.726], [-3.086, 5.316, 9.795], [-4.625, -2.63, 9.844], [-7.674, 2.656, 9.877], [-1.502, 4.41, 10.308], [-1.593, -0.872, 10.304], [-4.655, 4.405, 10.363], [-4.611, -0.812, 10.41], [-6.106, 1.706, 10.442], [-6.157, -3.52, 10.459], [-3.078, 1.865, 10.945], [-3.006, 5.172, 12.355], [-2.815, -0.448, 12.486], [-1.556, 7.953, 12.551], [-0.962, 3.562, 12.897], [-4.606, -2.566, 12.827], [-4.922, 3.118, 12.915], [-5.315, 0.492, 13.079], [-1.515, 5.737, 14.648], [-0.68, 1.616, 14.728], [-2.997, 3.239, 14.836], [-2.219, -0.718, 14.963], [-4.303, 0.923, 15.707], [-3.526, -2.991, 15.678], [-5.776, -1.383, 15.861], [-6.447, 2.65, 15.789], [-1.746, 1.507, 17.291], [-2.49, 5.473, 17.286], [-3.253, -0.883, 17.509], [-4.019, 3.146, 17.47], [-6.698, -1.529, 18.399], [-7.461, 2.464, 18.31], [-5.221, 0.827, 18.494], [-4.455, -3.166, 18.529], [-2.284, -0.686, 19.986], [-3.053, 3.319, 19.954], [-0.841, 1.682, 20.094], [-1.603, 5.655, 20.141], [-4.245, 1.09, 21.036], [-3.424, -3.047, 21.073], [-5.73, -1.368, 21.162], [-6.555, 2.654, 21.009], [-1.801, 1.549, 22.664], [-2.561, 5.437, 22.78], [-3.213, -0.788, 22.798], [-3.66, 3.185, 24.149]]}, "structure_relaxed_in_r2scan": {"lattice_angstrom": [[-1.538, 7.991, 0.0], [-6.152, -5.327, 0.0], [1.004, 0.401, 38.544]], "species": ["Hf", "Hf", "Ge", "Ge", "Ge", "Ge", "Hf", "Ge", "Hf", "Hf", "Hf", "Hf", "C", "C", "C", "C", "C", "C", "C", "Si", "Si", "Si", "Si", "Si", "Si", "Si", "C", "C", "C", "C", "C", "C", "C", "Si", "Si", "Si", "Si", "Si", "Si", "Si", "C", "C", "C", "C", "C", "C", "C", "Si", "Si", "Si", "Si", "Si", "Si", "Si", "C", "C", "C", "C", "C", "C", "C", "Si", "Si", "Si", "Si", "Si", "Si", "Si", "C", "C", "C", "C", "C", "C", "C", "Si", "Si", "Si", "Si", "Si", "Si", "Si", "C", "C", "C", "C", "C", "C", "C", "Si", "Si", "Si", "Si", "Si", "Si", "Si", "C", "C", "C", "C", "C", "C", "C", "Si", "Si", "Si", "Si", "Si", "Si", "Si", "C", "C", "C", "C", "C", "C", "C", "Si", "Si", "Si", "Si", "Si", "Si", "Si", "C", "C", "C", "C", "C", "C", "C", "Si", "Si", "Si", "Si", "Si", "Si", "Hf", "Hf", "Ge", "Hf", "Ge", "Hf", "Ge", "Hf", "Ge", "Ge", "Hf", "Hf", "Ge", "Ge", "Hf", "Hf", "Hf", "Hf", "Ge", "Ge", "Ge", "Ge", "Hf", "Hf", "Hf", "Hf", "Ge", "Ge", "Ge", "Ge", "Hf", "Hf", "Hf", "Hf", "Ge", "Ge"], "cartesian_positions_angstrom": [[-5.498, -3.579, -14.938], [-6.182, 0.51, -14.943], [-0.715, -0.626, -15.019], [-1.456, 3.51, -14.752], [-3.564, -2.388, -13.318], [-1.65, 1.533, -13.206], [-4.142, 0.826, -12.332], [-6.873, 0.49, -12.331], [-1.556, -1.006, -12.31], [-3.036, 3.842, -12.246], [-6.27, 3.274, -12.152], [-6.082, -1.958, -12.196], [-4.595, 2.645, -10.514], [-3.014, -0.02, -10.448], [-4.691, -2.742, -10.414], [-1.519, 2.764, -10.39], [-6.113, -0.011, -10.388], [-1.552, 7.973, -10.37], [-3.079, 5.352, -10.39], [-3.016, 1.791, -9.828], [-4.64, 4.456, -9.826], [-4.553, -0.949, -9.817], [-6.137, 1.758, -9.759], [-6.212, -3.56, -9.732], [-1.535, 4.476, -9.714], [-1.523, -0.891, -9.683], [-3.074, 1.782, -7.91], [-4.625, 4.429, -7.907], [-4.609, -0.9, -7.903], [-6.141, 1.778, -7.876], [-6.173, -3.553, -7.844], [-1.535, 4.462, -7.84], [-1.54, -0.886, -7.829], [-4.602, 0.883, -7.265], [-3.083, 3.554, -7.257], [-6.156, 3.556, -7.247], [-6.151, -1.773, -7.241], [-3.083, -1.79, -7.246], [-1.551, 0.898, -7.225], [-1.532, 6.225, -7.219], [-1.546, 0.892, -5.338], [-3.08, 3.552, -5.356], [-6.149, -1.773, -5.347], [-1.534, 6.222, -5.335], [-3.079, -1.781, -5.351], [-4.61, 0.885, -5.361], [-6.153, 3.551, -5.35], [-6.152, -3.55, -4.724], [-1.538, 4.44, -4.726], [-4.613, -0.888, -4.725], [-6.147, 1.777, -4.724], [-1.541, -0.886, -4.722], [-3.08, 1.778, -4.723], [-4.616, 4.437, -4.725], [-6.152, -3.552, -2.836], [-1.538, 4.44, -2.836], [-4.614, -0.888, -2.836], [-6.152, 1.776, -2.836], [-1.538, -0.888, -2.836], [-3.076, 1.776, -2.836], [-4.614, 4.44, -2.836], [-4.614, -2.664, -2.205], [-6.152, 0.0, -2.205], [-3.076, 0.0, -2.205], [-4.614, 2.664, -2.205], [0.0, 0.0, -2.205], [-1.538, 2.664, -2.205], [-3.076, 5.327, -2.205], [-4.614, -2.664, -0.312], [-6.152, 0.0, -0.312], [-3.076, 0.0, -0.312], [-4.614, 2.664, -0.312], [0.0, 0.0, -0.312], [-1.538, 2.664, -0.312], [-3.076, 5.327, -0.312], [-6.152, -3.552, 0.312], [-1.538, 4.44, 0.312], [-4.614, -0.888, 0.312], [-6.152, 1.776, 0.312], [-1.538, -0.888, 0.312], [-3.076, 1.776, 0.312], [-4.614, 4.44, 0.312], [-6.152, -3.552, 2.199], [-1.538, 4.44, 2.199], [-4.614, -0.888, 2.199], [-6.152, 1.776, 2.199], [-1.538, -0.888, 2.199], [-3.076, 1.776, 2.199], [-4.614, 4.44, 2.199], [-1.538, 0.888, 2.83], [-3.076, 3.552, 2.83], [-6.152, -1.776, 2.83], [-1.538, 6.215, 2.83], [-3.076, -1.776, 2.83], [-4.614, 0.888, 2.83], [-6.152, 3.552, 2.83], [-1.537, 0.888, 4.727], [-3.084, 3.554, 4.718], [-6.156, -1.781, 4.723], [-1.54, 6.214, 4.719], [-3.073, -1.773, 4.724], [-4.618, 0.887, 4.721], [-6.152, 3.552, 4.724], [-6.149, -3.556, 5.358], [-1.546, 4.436, 5.342], [-4.616, -0.893, 5.34], [-6.158, 1.776, 5.347], [-1.531, -0.887, 5.356], [-3.08, 1.78, 5.344], [-4.618, 4.444, 5.354], [-3.083, 1.784, 7.219], [-4.617, -0.892, 7.215], [-1.552, 4.43, 7.226], [-6.159, 1.774, 7.234], [-4.621, 4.446, 7.252], [-6.144, -3.561, 7.256], [-1.529, -0.884, 7.255], [-6.155, -0.009, 7.828], [-3.088, 0.016, 7.851], [-3.079, 5.324, 7.87], [-1.542, 2.648, 7.871], [-4.622, 2.657, 7.874], [-4.619, -2.648, 7.886], [-7.677, 2.663, 7.905], [-3.094, -0.011, 9.688], [-6.154, -0.016, 9.693], [-1.46, 2.676, 9.724], [-4.722, 2.686, 9.718], [-3.075, 5.315, 9.786], [-4.617, -2.623, 9.827], [-7.684, 2.661, 9.869], [-1.489, 4.406, 10.311], [-1.599, -0.87, 10.326], [-4.652, 4.414, 10.38], [-4.609, -0.799, 10.42], [-6.12, 1.68, 10.457], [-6.148, -3.517, 10.447], [-3.113, 1.877, 10.907], [-2.98, 5.205, 12.328], [-2.768, -0.358, 12.525], [-1.535, 7.947, 12.544], [-0.944, 3.589, 12.974], [-4.571, -2.541, 12.826], [-4.926, 3.116, 12.979], [-5.298, 0.492, 13.064], [-1.493, 5.728, 14.694], [-0.711, 1.638, 14.781], [-3.009, 3.3, 14.864], [-2.194, -0.734, 14.974], [-4.266, 0.977, 15.716], [-3.53, -2.992, 15.69], [-5.733, -1.35, 15.892], [-6.445, 2.658, 15.785], [-1.717, 1.457, 17.389], [-2.495, 5.457, 17.368], [-3.25, -0.891, 17.537], [-3.974, 3.107, 17.539], [-6.684, -1.557, 18.42], [-7.418, 2.45, 18.33], [-5.225, 0.792, 18.507], [-4.447, -3.181, 18.54], [-2.245, -0.678, 19.999], [-3.029, 3.345, 20.036], [-0.852, 1.677, 20.177], [-1.587, 5.691, 20.206], [-4.23, 1.085, 21.066], [-3.41, -3.01, 21.089], [-5.735, -1.358, 21.132], [-6.51, 2.703, 21.021], [-1.768, 1.496, 22.738], [-2.519, 5.432, 22.83], [-3.224, -0.815, 22.77], [-3.639, 3.172, 24.198]]}}], "notes_on_the_results": {"notes": ["the search could add or remove atoms at the chemical potentials given, as if from a reservoir, and the interface energy includes what that gained; had the two crystals been their only source, with pure elements left over, the same cells would give 2.41 J/m², or less if those elements reacted in turn"]}, "run_times": ["structure search with the learned potential PET-MAD, 2 runs (173 to 199 atoms): 1,029 to 1,213 s each on 16 vCPUs (AMD EPYC).", "r²SCAN relaxation in our DFT code, 2 runs (173 to 199 atoms): 270 to 676 s each on 16 vCPUs (AMD EPYC).", "r²SCAN single point in our DFT code (199 atoms): 762 s on 16 vCPUs (AMD EPYC).", "r²SCAN single point in our DFT code (173 atoms): 170 s on 16 vCPUs (AMD EPYC)."]}